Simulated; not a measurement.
{"material": "amorphous In₈₅Si₈Mg₇ oxide", "family": "amorphous oxide semiconductors", "design": {"base": "In", "second": "Mg", "second_percent": 7, "third": "Si", "third_percent": 8, "fourth": null, "fourth_percent": 0}, "nominal_atomic_percent": {"In": 33.93, "Mg": 2.79, "O": 60.08, "Si": 3.19}, "method": "One cell of this glass, which learned potentials quenched from the melt and DFT then relaxed. One cell's values scatter about the glass's. Springs kept the hot anions from pairing. So fast a quench leaves more disorder than a real glass has, and the composition may really crystallise or unmix. VASP then calculated the cells in r²SCAN+rVV10 at one k-point, without spin. A cell counts as relaxed if no force is over 0.15 eV/Å. A learned potential proposes how the ions follow a strain or a field, and directions in which it slides are pinned. That can leave one cell's modulus a fifth too high. The moduli are Voigt's averages, an upper bound. Neighbours are counted within 1.32 times the cation's usual distance to its three nearest anions, and their means are over the cations. The mean bond length averages each kind of bond's median. The formation energy is from the elements' crystals and molecules, whose runs had their own cutoff and k-meshes, with no correction. The electrons' responses are plain r²SCAN's. ε∞ is from our DFT code, by perturbation theory on a 3×3×3 mesh, with the cells as VASP had relaxed them. The ions' part of κ is VASP's, with Born charges from a finite field at one k-point. The spectrum is VASP's, of independent electrons on a 3×3×3 mesh, with the empty bands raised by HSE06's shift. Tauc's line is fitted where α is 30,000 to 200,000 per cm, and no gap is given where it ends well below the cells' lowest transitions. The index is at 633 nm, from our DFT code's ε∞, with that spectrum's dispersion.", "check_against_measurements": {"summary": "Against measurements on dense films and bulk glasses of oxides and oxynitrides, this method's mean error, and its root-mean-square error in a change, were: density 1% low and 5% (45 cases); Young's modulus 18% low and 21% (29 cases); index 1% high and 3% (34 cases); dielectric constant κ 3% low and 37% (76 cases); Tauc gap 13% low and 23% (31 cases, and 1 with no value). Over amorphous materials of all sorts, they were 1% high and 2% for 50 bond lengths, and 1% high and 13% for 53 coordination numbers. No formation energy or thermal conductivity was compared. Those cases had ε∞ from VASP's finite field at one k-point, so the index and κ with our DFT code's ε∞ haven't been compared with measurements.", "properties": {"density": {"bar": "met", "least_change_taken_as_resolved": "12%"}, "Young's modulus": {"bar": "missed, with an error in a change of 21% (23% among films), against a bar of 11% and 64% for predicting no change", "least_change_taken_as_resolved": "26%"}, "refractive index": {"bar": "missed, with an error in a change of 4.1% among films, against a bar of 3.5% and 19% for predicting no change", "least_change_taken_as_resolved": "7%"}, "dielectric constant κ": {"bar": "missed, with an error in a change of 37% (45% among films), against a bar of 15% and 90% for predicting no change", "least_change_taken_as_resolved": "57%"}, "mean bond length": {"bar": "missed, with an error in a change of 2.7% among films, against a bar of 2% and 22% for predicting no change", "least_change_taken_as_resolved": "4%"}, "mean coordination number": {"bar": "missed, with an error in a change of 13% (15% among films), against a bar of 10% and 69% for predicting no change", "least_change_taken_as_resolved": "17%"}}}, "atoms_in_the_cell": {"In": 34, "Mg": 3, "O": 60, "Si": 3}, "density_g_per_cm3": 6.286, "youngs_modulus_gpa": 112.056, "mean_coordination": 5.375, "mean_bond_length_angstrom": 2.115, "formation_energy_ev_per_atom": -1.958, "static_dielectric_constant": 14.545, "refractive_index": 2.097, "bulk_modulus_gpa": 95.854, "shear_modulus_gpa": 42.928, "electronic_dielectric_constant": 4.154, "hse06_gap_between_levels_at_gamma_ev": 2.382, "failures": [], "structure_from_the_learned_potential": {"cubic_cell_side_angstrom": 11.024, "positions_angstrom": {"In": [[0.023, 0.744, 5.979], [4.271, 8.5, 8.899], [2.35, 8.238, 1.063], [10.073, 6.88, 7.166], [7.334, 9.433, 2.282], [1.825, 10.82, 9.046], [10.931, 0.197, 0.986], [1.769, 2.775, 10.267], [9.738, 5.337, 10.163], [5.869, 3.151, 5.594], [5.206, 5.877, 10.842], [0.766, 3.914, 7.449], [0.784, 6.076, 4.479], [7.366, 3.972, 2.169], [7.093, 7.658, 8.166], [2.134, 8.899, 6.202], [6.478, 0.331, 7.641], [4.583, 2.893, 1.665], [10.741, 3.443, 1.733], [9.067, 0.94, 3.53], [2.278, 0.289, 3.195], [9.443, 6.626, 2.155], [1.972, 6.019, 9.621], [4.369, 0.21, 0.046], [9.393, 3.888, 4.777], [3.926, 5.523, 3.107], [5.272, 0.665, 3.844], [4.011, 5.726, 6.482], [8.314, 9.504, 5.306], [3.162, 1.452, 6.301], [7.437, 0.847, 0.093], [7.275, 4.422, 8.057], [6.973, 6.305, 5.063], [4.639, 2.797, 8.817]], "Mg": [[10.913, 8.906, 3.536], [9.593, 10.367, 8.533], [1.996, 3.342, 4.133]], "O": [[10.378, 9.929, 10.472], [10.06, 2.088, 0.193], [9.053, 4.88, 1.069], [3.807, 2.472, 10.77], [6.026, 2.643, 3.555], [5.675, 4.504, 9.433], [8.842, 11.022, 1.619], [1.591, 0.768, 10.846], [4.157, 3.568, 6.75], [6.219, 10.3, 0.864], [1.264, 2.548, 5.968], [2.409, 4.134, 8.784], [5.541, 5.025, 1.683], [10.606, 5.129, 6.063], [6.492, 2.505, 7.628], [3.664, 7.579, 2.726], [5.245, 5.21, 4.666], [8.975, 2.877, 2.882], [0.63, 4.403, 0.048], [0.214, 4.23, 3.597], [3.023, 9.734, 7.789], [3.3, 9.522, 10.571], [8.259, 5.505, 3.564], [5.914, 9.295, 7.811], [9.903, 8.357, 8.666], [3.003, 1.438, 8.36], [4.09, 9.943, 3.755], [3.298, 1.823, 4.254], [0.997, 7.847, 10.403], [8.308, 7.617, 6.152], [7.661, 4.332, 5.926], [3.24, 6.5, 0.174], [8.898, 8.413, 3.111], [1.216, 9.732, 2.162], [0.373, 7.134, 2.744], [9.547, 7.354, 0.087], [2.568, 5.212, 4.917], [1.83, 10.782, 5.273], [0.414, 7.859, 5.621], [8.727, 0.939, 9.387], [10.103, 10.376, 4.554], [3.101, 6.905, 8.017], [5.246, 0.908, 5.956], [3.762, 7.83, 5.345], [8.801, 3.599, 9.389], [5.876, 7.571, 9.938], [6.568, 2.527, 0.881], [5.756, 0.791, 9.614], [8.449, 6.109, 8.549], [0.488, 1.455, 2.621], [4.043, 0.843, 1.985], [6.018, 6.212, 7.049], [0.018, 2.382, 8.769], [6.063, 8.095, 3.878], [9.439, 1.895, 5.399], [0.139, 5.697, 8.599], [2.924, 3.9, 2.401], [0.272, 10.675, 7.693], [8.297, 10.512, 7.079], [7.244, 10.78, 3.964]], "Si": [[9.664, 2.256, 9.637], [4.443, 8.389, 3.966], [10.477, 8.341, 10.207]]}}, "structure_relaxed_by_dft": {"cubic_cell_side_angstrom": 10.987, "positions_angstrom": {"In": [[10.974, 0.748, 5.982], [4.28, 8.46, 8.861], [2.275, 8.171, 1.105], [10.043, 6.866, 7.125], [7.319, 9.387, 2.261], [1.823, 10.701, 9.052], [10.894, 0.207, 0.997], [1.772, 2.711, 10.156], [9.707, 5.322, 10.111], [5.857, 3.145, 5.576], [5.174, 5.864, 10.817], [0.778, 3.922, 7.377], [0.819, 6.09, 4.437], [7.358, 3.97, 2.144], [7.108, 7.652, 8.17], [2.081, 8.918, 6.2], [6.504, 0.343, 7.607], [4.567, 2.874, 1.659], [10.753, 3.439, 1.702], [8.982, 0.964, 3.524], [2.279, 0.309, 3.182], [9.439, 6.607, 2.147], [1.946, 5.957, 9.637], [4.338, 0.173, 0.048], [9.364, 3.905, 4.745], [3.909, 5.493, 3.116], [5.26, 0.656, 3.854], [3.985, 5.693, 6.511], [8.307, 9.459, 5.27], [3.142, 1.432, 6.297], [7.397, 0.829, 0.077], [7.234, 4.427, 8.032], [6.937, 6.293, 5.056], [4.643, 2.752, 8.8]], "Mg": [[10.889, 8.901, 3.535], [9.579, 10.327, 8.492], [1.972, 3.316, 4.115]], "O": [[10.369, 9.917, 10.417], [10.065, 2.082, 0.155], [9.055, 4.865, 1.051], [3.79, 2.461, 10.741], [6.064, 2.622, 3.545], [5.643, 4.483, 9.418], [8.804, 0.001, 1.604], [1.596, 0.739, 10.823], [4.148, 3.527, 6.749], [6.201, 10.209, 0.818], [1.242, 2.526, 5.924], [2.403, 4.12, 8.716], [5.525, 5.016, 1.694], [10.583, 5.146, 6.009], [6.505, 2.499, 7.606], [3.613, 7.548, 2.757], [5.217, 5.183, 4.679], [8.974, 2.881, 2.845], [0.662, 4.384, 10.985], [0.215, 4.269, 3.557], [3.066, 9.718, 7.747], [3.255, 9.449, 10.539], [8.227, 5.51, 3.537], [5.942, 9.287, 7.809], [9.809, 8.326, 8.643], [2.935, 1.424, 8.364], [4.056, 9.913, 3.778], [3.321, 1.836, 4.249], [0.948, 7.791, 10.383], [8.279, 7.594, 6.138], [7.646, 4.349, 5.907], [3.21, 6.46, 0.223], [8.88, 8.381, 3.128], [1.202, 9.726, 2.159], [0.428, 7.15, 2.675], [9.445, 7.371, 0.11], [2.548, 5.168, 4.947], [1.807, 10.778, 5.245], [0.385, 7.872, 5.552], [8.681, 0.918, 9.342], [10.066, 10.383, 4.514], [3.079, 6.872, 8.046], [5.23, 0.885, 5.96], [3.713, 7.802, 5.371], [8.761, 3.586, 9.35], [5.877, 7.55, 9.933], [6.556, 2.514, 0.867], [5.718, 0.781, 9.57], [8.429, 6.085, 8.526], [0.527, 1.502, 2.6], [4.053, 0.818, 1.984], [5.988, 6.216, 7.059], [10.977, 2.345, 8.657], [6.025, 8.057, 3.89], [9.381, 1.924, 5.394], [0.138, 5.688, 8.55], [2.899, 3.88, 2.394], [0.315, 10.536, 7.634], [8.329, 10.519, 7.013], [7.211, 10.725, 3.94]], "Si": [[9.623, 2.241, 9.572], [4.402, 8.358, 3.991], [10.403, 8.32, 10.182]]}}, "run_times": ["r²SCAN response to a field in our DFT code, 4 runs (100 to 101 atoms): 28 to 32 s each on one H100."]}